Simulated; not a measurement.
{"formula": "Pd2InBi", "space_group": "P4/mmm", "property": "electric field gradients and quadrupole couplings", "method": {"name": "r²SCAN", "program": "our DFT code", "known_error": "In our tests on 74 crystals, 83 quadrupole couplings of various elements lay typically 10% from the measured ones, and within 25% four times in five, though small ones can be far off."}, "notes": ["The gradients are for atoms at rest. Vzz is the tensor's principal value of largest size. A coupling is the size of eQVzz/h, for the isotope's tabulated quadrupole moment Q (Stone, IAEA, INDC(NDS)-0833, 2021, and for Bi arXiv:2503.19488). The gradients are calculated with harder PAW data than usual, which can change the gradients at elements other than Bi by about a tenth.", "Spin–orbit coupling is left out, which can move the gradients at and beside In and Bi. In our tests it moved some heavy elements' by next to nothing, and Bi's in Bi₂Se₃ by over half.", "The gradient at Pd is what is left of large parts that cancel. In our repeats of gradients over 0.3 × 10²¹ V/m² that passed our other checks, our DFT code's and VASP's sizes differed by over a quarter at 3 of 36 sites of Pd and 12 of 55 of Pt."], "caution": "Some of these results are doubtful; see the notes after them.", "structure": {"cell": {"a": 3.347, "c": 6.972}, "sites": [["Pd", "2g", 0, 0, 0.2137], ["In", "1c", 0.5, 0.5, 0], ["Bi", "1d", 0.5, 0.5, 0.5]], "relaxed_in": "r²SCAN", "starting_structure": "a calculated one from the Alexandria database"}, "values": {"sites": {"Pd": {"Vzz_1e21_V_per_m2": -2.25, "asymmetry": 0.0, "isotope": "105Pd", "quadrupole_coupling_size_MHz": 36.0, "highest_NQR_line_MHz": 10.8}, "In": {"Vzz_1e21_V_per_m2": 5.89, "asymmetry": 0.0, "isotope": "115In", "quadrupole_coupling_size_MHz": 110, "highest_NQR_line_MHz": 18.3}, "Bi": {"Vzz_1e21_V_per_m2": 1.17, "asymmetry": 0.0, "Vzz_axis": "along c", "isotope": "209Bi", "quadrupole_coupling_size_MHz": 11.9, "highest_NQR_line_MHz": 1.99}}}, "ground_state": {"method": "r²SCAN", "program": "our DFT code", "energy_above_hull_meV_per_atom": 91, "magnetic_order": "none"}, "notes_on_the_results": {"notes": ["By Löwdin's projections, Bi's p orbital along the axis of Vzz holds 1.04 electrons, and the two across it 1.02 each on average. These counts move charge from anions to cations, so they compare only between sites with like neighbours, and to about 0.03 electron. In our tests an imbalance of under 0.2 electron followed the gradient poorly.", "At Pd and In, a coarser mesh of k-points may change the gradient by up to a quarter, or by 0.04 × 10²¹ V/m² where it is small."]}, "run_times": {"this_property": ["Our DFT code, r²SCAN single point with electric field gradients (4 atoms, 12,672 k-points, 800 eV cutoff): 48 s on 16 vCPUs (Intel Xeon).", "Our DFT code, r²SCAN single point with electric field gradients (4 atoms, 5,054 k-points, 800 eV cutoff): 93 s on 4 vCPUs (Intel Xeon).", "Our DFT code, r²SCAN single point (4 atoms, 2,700 k-points): 47 s on 4 vCPUs (Intel Xeon).", "Together these used 22 vCPU-minutes."]}}